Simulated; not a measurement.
{"formula": "Y3CuGeS7", "space_group": "P6_3", "property": "lattice thermal conductivity", "of": {"temperature_K": 300}, "method": {"name": "the phonons' Boltzmann equation with three-phonon, four-phonon and isotope scattering, and wave-like tunnelling between branches, on forces from r²SCAN", "program": "The DFT code, phono3py 4.13 and FourPhonon 1.3, with our own scripts for the force constants", "known_error": "In our test of r²SCAN near 300 K on 44 crystals that are bonded in three dimensions, it lay typically 13% above single crystals' measured values and 50% above polycrystals', and one in ten was off by a factor of 2."}, "notes": ["The crystal is taken as perfectly ordered, and any mixing of its elements on one kind of site, as in a solid solution, would usually lower the conductivity, and greatly if their masses differ widely.", "The conductivity is a mean over directions, for the perfect lattice as it is at 0 K, whether or not that survives to this temperature.", "The force constants were fitted to the forces in 58 randomly displaced supercells, with Born charges found by perturbation theory with r²SCAN.", "The strongest bonds set the cubic forces' share, which says little of a loosely held atom.", "The carriers' medians are weighted by the heat that each mode carries, and that of the free path needn't be the product of the other two. These medians follow whichever modes still carry the heat, so more scattering can raise them.", "Branches are counted from the lowest at each wavevector.", "The phonons' mesh has 275 wavevectors, and a listed mode's share of the heat is that of all its equivalent wavevectors together. The modes nearest Γ also stand for the longer waves that the mesh misses, so their shares, and those of the lowest frequencies, depend on the mesh.", "Tunnelling between branches is in the conductivity, and is left out of the shares of the heat and of the medians.", "The grains' walls are taken to scatter every phonon. The values by axis within one grain have the bulk crystal's tunnelling.", "An element's sites are numbered in the order in which the structure lists them.", "Wavevectors q are in the reciprocal axes of the conventional cell.", "The remaining notes are on the crystal's structure and ground state.", "r²SCAN puts Cu's and Ag's filled d levels too high, so such a compound's gap is typically 0.6 to 1.1 eV too narrow, and can close."], "values": {"conductivity_W_per_m_K": 2.0, "conductivity_by_axis_W_per_m_K": {"a": 1.9, "b": 1.9, "c": 2.3}, "isotopically_pure_conductivity_W_per_m_K": 2.1, "conductivity_in_100_nm_grains_W_per_m_K": 1.4, "conductivity_by_axis_within_one_100_nm_grain_W_per_m_K": {"a": 1.3, "b": 1.3, "c": 1.7}, "frequency_below_which_heat_is_carried_in_100_nm_grains_cm-1": {"50%": 48, "90%": 112}, "percent_of_heat_by_the_lowest_three_branches_in_100_nm_grains": 69, "lattice_thermal_diffusivity_mm2_per_s": 1.1, "isochoric_heat_capacity_MJ_per_m3_K": 1.83, "heat_carriers": {"median_free_path_nm": 43, "median_speed_km_per_s": 2.8, "median_lifetime_ps": 12, "percent_of_heat_capacity_that_carries_half_the_heat": 0.37}, "frequency_below_which_heat_is_carried_cm-1": {"50%": 42, "90%": 92}, "percent_of_heat_by_frequency_cm-1": {"0 to 40": 38, "40 to 60": 37, "60 to 80": 11, "80 to 100": 6, "100 to 120": 2, "120 to 140": 1, "over 140": 5}, "percent_of_heat_by_branch": {"1": 25, "2": 25, "3": 28, "4": 3, "5": 3, "6": 2, "7 to 72": 13}, "modes_that_carry_the_most_heat": [{"branch": 3, "at": "q = (1/5, 0, 1/11)", "equivalent_wavevectors": 12, "frequency_cm-1": 50, "speed_km_per_s": 4.8, "lifetime_ps": 13, "percent_of_heat": 9.8}, {"branch": 3, "at": "q = (1/5, 0, 0)", "equivalent_wavevectors": 6, "frequency_cm-1": 42, "speed_km_per_s": 5.0, "lifetime_ps": 18, "percent_of_heat": 9.2}, {"branch": 2, "at": "q = (1/5, 0, 0)", "equivalent_wavevectors": 6, "frequency_cm-1": 25, "speed_km_per_s": 3.0, "lifetime_ps": 30, "percent_of_heat": 5.5}, {"branch": 2, "at": "q = (1/5, 0, 1/11)", "equivalent_wavevectors": 12, "frequency_cm-1": 29, "speed_km_per_s": 2.9, "lifetime_ps": 19, "percent_of_heat": 5.5}, {"branch": 1, "at": "q = (1/5, 0, 1/11)", "equivalent_wavevectors": 12, "frequency_cm-1": 22, "speed_km_per_s": 2.5, "lifetime_ps": 25, "percent_of_heat": 5.0}, {"branch": 3, "at": "q = (0, 0, 1/11)", "equivalent_wavevectors": 2, "frequency_cm-1": 23, "speed_km_per_s": 4.3, "lifetime_ps": 62, "percent_of_heat": 4.9}, {"branch": 1, "at": "q = (1/5, 0, 0)", "equivalent_wavevectors": 6, "frequency_cm-1": 24, "speed_km_per_s": 3.0, "lifetime_ps": 25, "percent_of_heat": 4.5}, {"branch": 2, "at": "q = (1/5, 0, 2/11)", "equivalent_wavevectors": 12, "frequency_cm-1": 39, "speed_km_per_s": 2.8, "lifetime_ps": 13, "percent_of_heat": 2.6}], "heat_capacity_weighted_anharmonic_linewidth_percent_of_frequency": 2.0, "cubic_forces_at_classical_thermal_displacements_percent_of_harmonic": 18, "four_phonon_percent_of_heat_carrying_phonons_scattering": 8, "tunnelling_percent_of_conductivity": 11}, "structure": {"cell": {"a": 9.844, "c": 5.855}, "sites": [["Y", "6c", 0.1359, 0.3582, 0], ["Cu", "2a", 0, 0, 0.0673], ["Ge", "2b", "1/3", "2/3", 0.4185], ["S", "2b", "1/3", "2/3", 0.7929], ["S", "6c", 0.0987, 0.577, 0.2593], ["S", "6c", 0.1013, 0.2581, 0.5462]], "relaxed_in": "r²SCAN", "starting_structure": "a calculated one from the Materials Project"}, "ground_state": {"method": "r²SCAN", "program": "dft", "energy_above_hull_meV_per_atom": 0, "magnetic_order": "none"}, "notes_on_the_results": {"notes": ["The conductivity would be 10% higher without four-phonon scattering, and unchanged in the relaxation-time approximation.", "Our own correction for the longest sound waves, which phono3py's mesh samples poorly, gives 17% of the conductivity.", "Tunnelling isn't calculated again for the mean values without four-phonon scattering, with one isotope of each element and in grains, but is held at 0.22 W/(m K).", "By the fitted force constants, the lowest optical mode at Γ is 57 cm⁻¹, moving the atoms mostly perpendicular to c, with 67% of its kinetic energy on Y, 21% on S (14% on S3) and 10% on Cu; and the lowest mode of the waves that double the cell, at M, is 51 cm⁻¹, with 38% of its kinetic energy on Y, 29% on Cu and 28% on S (20% on S3).", "A separate calculation of its harmonic spectrum, by frozen waves, found no imaginary mode at its own wavevectors."]}, "run_times": {"this_property": ["Drawing of randomly displaced supercells: 2 s on 4 vCPUs (AMD EPYC).", "r²SCAN single point, 62 runs: from 13 s (72 atoms, 3 k-points) to 72 s (120 atoms, 9 k-points) on 16 vCPUs (AMD EPYC), summing to 29 min.", "r²SCAN DFPT permittivity and Born charges with their ground state (24 atoms, 45 k-points, further k-points of its own for the field's response): 34 s on 16 vCPUs (AMD EPYC).", "phono3py and FourPhonon, phonon Boltzmann transport with three-phonon scattering and randomly sampled four-phonon processes, after a fit of force constants to given forces (24 atoms, 275 three-phonon q-points): 3.5 min on 16 vCPUs (Intel Xeon).", "Together these used 8.9 vCPU-hours."]}}